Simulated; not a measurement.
{"series": "on amorphous InGaZnO₄ with 6.9 OH per nm²: first TiL₄ binds at O–H and loses L as HL; and in this step H₂O replaces the grafted group's L with OH, releasing HL", "what_changes": "the ligand L", "about": "These values are gathered from the members' own records, and the series may have further members that aren't given here. A pair of members is compared in the methods that have both. The methods disagree on it if two put it in opposite orders, each by more than any stated margin, and it's otherwise too close to tell if one is within that margin. Signs are counted likewise. A percentage is null where the mean size is within the margin. Agreement between methods doesn't show that they're right.", "quantities": [{"quantity": "the barrier from the lowest earlier minimum on the surface to the saddle, in eV", "methods_and_checks": ["Plane-wave PAW DFT on slabs in the DFT code, with no zero-point terms. A learned potential proposed the structures, r²SCAN+rVV10 converged them, and any other method is a single point on those. This sort of step missed our check against measurements. Against 4 measured apparent activation energies, of silanes with silica's OH and of water with Al–CH₃, with zero-point terms added, r²SCAN+rVV10 was off by 0.27 eV on average (31% of their mean size), and too low in 2. On the same structures the error was 0.26 eV (30%) in HSE06-D3(BJ), 0.28 eV (33%) in rev-vdW-DF2, 0.48 eV (56%) in RPBE. Of 5 differences over 0.3 eV between those cases, r²SCAN+rVV10 had the right sign in 3, and was off by 0.45 eV (55%) on average. One reference was measured in supercritical CO₂, and one is our slope through two measured rates. No barrier of a metal precursor, or on a nitride, was checked. As a rough test of energies, one molecule's ligand exchanges in r²SCAN+rVV10 released this share of a whole cycle's measured heat, which includes the film's condensation: 72% for Al₂O₃. RPBE has no dispersion term, so can put a state that dispersion binds, as it does a large adsorbed molecule, far too high. The methods' agreement is therefore also counted without it."], "members": [{"member": "Cl", "note": "It lies at whichever site of one amorphous patch its own search chose, so a difference from another member can be that of their sites.", "r²SCAN+rVV10": 0.67, "HSE06-D3(BJ)": 0.61, "rev-vdW-DF2": 0.56, "RPBE": 0.54, "ωB97M-V": 0.69}, {"member": "NMe₂", "note": "Its own record lists a doubt. Its largest rise ends at a product far above its lowest. It lies at whichever site of one amorphous patch its own search chose, so a difference from another member can be that of their sites.", "r²SCAN+rVV10": 0.71, "HSE06-D3(BJ)": 0.83, "rev-vdW-DF2": 0.75, "RPBE": 0.82}, {"member": "OiPr", "note": "It lies at whichever site of one amorphous patch its own search chose, so a difference from another member can be that of their sites.", "r²SCAN+rVV10": 0.95, "HSE06-D3(BJ)": 0.98, "rev-vdW-DF2": 0.93, "RPBE": 0.77, "ωB97M-V": 1.04}], "agreement": {"margin": 0.03, "all methods but RPBE": {"on_each_member's_sign": {"agree": 3, "disagree": 0}, "on_each_pair's_order": {"agree": 3, "disagree": 0}}, "all methods": {"on_each_member's_sign": {"agree": 3, "disagree": 0}, "on_each_pair's_order": {"agree": 2, "disagree": 1}}, "HSE06-D3(BJ) against r²SCAN+rVV10": {"on_each_member's_sign": {"agree": 3, "disagree": 0}, "on_each_pair's_order": {"agree": 3, "disagree": 0}, "mean_difference": 0.03, "mean_absolute_difference_as_percent_of_the_mean_size": 9.0, "mean_absolute_difference_in_changes_between_members_as_percent_of_their_mean_size": 64.3}, "rev-vdW-DF2 against r²SCAN+rVV10": {"on_each_member's_sign": {"agree": 3, "disagree": 0}, "on_each_pair's_order": {"agree": 3, "disagree": 0}, "mean_difference": -0.03, "mean_absolute_difference_as_percent_of_the_mean_size": 7.3, "mean_absolute_difference_in_changes_between_members_as_percent_of_their_mean_size": 53.6}, "ωB97M-V against r²SCAN+rVV10": {"on_each_member's_sign": {"agree": 2, "disagree": 0}, "on_each_pair's_order": {"agree": 1, "disagree": 0}, "mean_difference": 0.055, "mean_absolute_difference_as_percent_of_the_mean_size": 6.8, "mean_absolute_difference_in_changes_between_members_as_percent_of_their_mean_size": 25.0}, "RPBE against r²SCAN+rVV10": {"on_each_member's_sign": {"agree": 3, "disagree": 0}, "on_each_pair's_order": {"agree": 2, "disagree": 1}, "mean_difference": -0.0667, "mean_absolute_difference_as_percent_of_the_mean_size": 18.0, "mean_absolute_difference_in_changes_between_members_as_percent_of_their_mean_size": 103.6}}}, {"quantity": "the largest rise on the whole way from the reactants to the products, any desorption included, in eV", "methods_and_checks": ["Plane-wave PAW DFT on slabs in the DFT code, with no zero-point terms. A learned potential proposed the structures, r²SCAN+rVV10 converged them, and any other method is a single point on those. This sort of step missed our check against measurements. Against 4 measured apparent activation energies, of silanes with silica's OH and of water with Al–CH₃, with zero-point terms added, r²SCAN+rVV10 was off by 0.27 eV on average (31% of their mean size), and too low in 2. On the same structures the error was 0.26 eV (30%) in HSE06-D3(BJ), 0.28 eV (33%) in rev-vdW-DF2, 0.48 eV (56%) in RPBE. Of 5 differences over 0.3 eV between those cases, r²SCAN+rVV10 had the right sign in 3, and was off by 0.45 eV (55%) on average. One reference was measured in supercritical CO₂, and one is our slope through two measured rates. No barrier of a metal precursor, or on a nitride, was checked. As a rough test of energies, one molecule's ligand exchanges in r²SCAN+rVV10 released this share of a whole cycle's measured heat, which includes the film's condensation: 72% for Al₂O₃. RPBE has no dispersion term, so can put a state that dispersion binds, as it does a large adsorbed molecule, far too high. The methods' agreement is therefore also counted without it."], "members": [{"member": "Cl", "note": "It lies at whichever site of one amorphous patch its own search chose, so a difference from another member can be that of their sites.", "r²SCAN+rVV10": 0.89, "HSE06-D3(BJ)": 0.78, "rev-vdW-DF2": 0.74, "RPBE": 0.55, "ωB97M-V": 0.79}, {"member": "NMe₂", "note": "Its own record lists a doubt. Its largest rise ends at a product far above its lowest. It lies at whichever site of one amorphous patch its own search chose, so a difference from another member can be that of their sites.", "r²SCAN+rVV10": 1.06, "HSE06-D3(BJ)": 1.01, "rev-vdW-DF2": 0.87, "RPBE": 0.82}, {"member": "OiPr", "note": "It lies at whichever site of one amorphous patch its own search chose, so a difference from another member can be that of their sites.", "r²SCAN+rVV10": 1.13, "HSE06-D3(BJ)": 1.06, "rev-vdW-DF2": 1.04, "RPBE": 0.77, "ωB97M-V": 1.07}], "agreement": {"margin": 0.03, "all methods but RPBE": {"on_each_member's_sign": {"agree": 3, "disagree": 0}, "on_each_pair's_order": {"agree": 3, "disagree": 0}}, "all methods": {"on_each_member's_sign": {"agree": 3, "disagree": 0}, "on_each_pair's_order": {"agree": 2, "disagree": 1}}, "HSE06-D3(BJ) against r²SCAN+rVV10": {"on_each_member's_sign": {"agree": 3, "disagree": 0}, "on_each_pair's_order": {"agree": 3, "disagree": 0}, "mean_difference": -0.0767, "mean_absolute_difference_as_percent_of_the_mean_size": 7.5, "mean_absolute_difference_in_changes_between_members_as_percent_of_their_mean_size": 25.0}, "rev-vdW-DF2 against r²SCAN+rVV10": {"on_each_member's_sign": {"agree": 3, "disagree": 0}, "on_each_pair's_order": {"agree": 3, "disagree": 0}, "mean_difference": -0.143, "mean_absolute_difference_as_percent_of_the_mean_size": 14.0, "mean_absolute_difference_in_changes_between_members_as_percent_of_their_mean_size": 41.7}, "ωB97M-V against r²SCAN+rVV10": {"on_each_member's_sign": {"agree": 2, "disagree": 0}, "on_each_pair's_order": {"agree": 1, "disagree": 0}, "mean_difference": -0.08, "mean_absolute_difference_as_percent_of_the_mean_size": 7.9, "mean_absolute_difference_in_changes_between_members_as_percent_of_their_mean_size": 16.7}, "RPBE against r²SCAN+rVV10": {"on_each_member's_sign": {"agree": 3, "disagree": 0}, "on_each_pair's_order": {"agree": 2, "disagree": 1}, "mean_difference": -0.313, "mean_absolute_difference_as_percent_of_the_mean_size": 30.5, "mean_absolute_difference_in_changes_between_members_as_percent_of_their_mean_size": 50.0}}}, {"quantity": "the saddle's energy from the gas, in eV", "methods_and_checks": ["Plane-wave PAW DFT on slabs in the DFT code, with no zero-point terms. A learned potential proposed the structures, r²SCAN+rVV10 converged them, and any other method is a single point on those. This sort of step missed our check against measurements. Against 4 measured apparent activation energies, of silanes with silica's OH and of water with Al–CH₃, with zero-point terms added, r²SCAN+rVV10 was off by 0.27 eV on average (31% of their mean size), and too low in 2. On the same structures the error was 0.26 eV (30%) in HSE06-D3(BJ), 0.28 eV (33%) in rev-vdW-DF2, 0.48 eV (56%) in RPBE. Of 5 differences over 0.3 eV between those cases, r²SCAN+rVV10 had the right sign in 3, and was off by 0.45 eV (55%) on average. One reference was measured in supercritical CO₂, and one is our slope through two measured rates. No barrier of a metal precursor, or on a nitride, was checked. As a rough test of energies, one molecule's ligand exchanges in r²SCAN+rVV10 released this share of a whole cycle's measured heat, which includes the film's condensation: 72% for Al₂O₃. RPBE has no dispersion term, so can put a state that dispersion binds, as it does a large adsorbed molecule, far too high. The methods' agreement is therefore also counted without it."], "members": [{"member": "Cl", "note": "It lies at whichever site of one amorphous patch its own search chose, so a difference from another member can be that of their sites.", "r²SCAN+rVV10": -0.22, "HSE06-D3(BJ)": -0.09, "rev-vdW-DF2": -0.14, "RPBE": 0.55, "ωB97M-V": -0.12}, {"member": "NMe₂", "note": "Its own record lists a doubt. Its largest rise ends at a product far above its lowest. It lies at whichever site of one amorphous patch its own search chose, so a difference from another member can be that of their sites.", "r²SCAN+rVV10": -0.3, "HSE06-D3(BJ)": -0.14, "rev-vdW-DF2": -0.17, "RPBE": 0.46}, {"member": "OiPr", "note": "It lies at whichever site of one amorphous patch its own search chose, so a difference from another member can be that of their sites.", "r²SCAN+rVV10": -0.04, "HSE06-D3(BJ)": 0.02, "rev-vdW-DF2": -0.04, "RPBE": 0.19, "ωB97M-V": 0.11}], "agreement": {"margin": 0.03, "all methods but RPBE": {"on_each_member's_sign": {"agree": 2, "disagree": 1}, "on_each_pair's_order": {"agree": 2, "disagree": 0, "too_close_to_tell": 1}}, "all methods": {"on_each_member's_sign": {"agree": 0, "disagree": 3}, "on_each_pair's_order": {"agree": 0, "disagree": 2, "too_close_to_tell": 1}}, "HSE06-D3(BJ) against r²SCAN+rVV10": {"on_each_member's_sign": {"agree": 2, "disagree": 0, "too_close_to_tell": 1}, "on_each_pair's_order": {"agree": 3, "disagree": 0}, "mean_difference": 0.117, "mean_absolute_difference_as_percent_of_the_mean_size": 62.5, "mean_absolute_difference_in_changes_between_members_as_percent_of_their_mean_size": 38.5}, "rev-vdW-DF2 against r²SCAN+rVV10": {"on_each_member's_sign": {"agree": 3, "disagree": 0}, "on_each_pair's_order": {"agree": 2, "disagree": 0, "too_close_to_tell": 1}, "mean_difference": 0.07, "mean_absolute_difference_as_percent_of_the_mean_size": 37.5, "mean_absolute_difference_in_changes_between_members_as_percent_of_their_mean_size": 50.0}, "ωB97M-V against r²SCAN+rVV10": {"on_each_member's_sign": {"agree": 1, "disagree": 1}, "on_each_pair's_order": {"agree": 1, "disagree": 0}, "mean_difference": 0.125, "mean_absolute_difference_as_percent_of_the_mean_size": 96.2, "mean_absolute_difference_in_changes_between_members_as_percent_of_their_mean_size": 27.8}, "RPBE against r²SCAN+rVV10": {"on_each_member's_sign": {"agree": 0, "disagree": 3}, "on_each_pair's_order": {"agree": 1, "disagree": 2}, "mean_difference": 0.587, "mean_absolute_difference_as_percent_of_the_mean_size": 314.3, "mean_absolute_difference_in_changes_between_members_as_percent_of_their_mean_size": 207.7}}}, {"quantity": "the adsorption energy, in eV", "methods_and_checks": ["Plane-wave PAW DFT on slabs in the DFT code, with no zero-point terms. A learned potential proposed the structures, r²SCAN+rVV10 converged them, and any other method is a single point on those. This sort of step missed our check against measurements. Against 4 measured apparent activation energies, of silanes with silica's OH and of water with Al–CH₃, with zero-point terms added, r²SCAN+rVV10 was off by 0.27 eV on average (31% of their mean size), and too low in 2. On the same structures the error was 0.26 eV (30%) in HSE06-D3(BJ), 0.28 eV (33%) in rev-vdW-DF2, 0.48 eV (56%) in RPBE. Of 5 differences over 0.3 eV between those cases, r²SCAN+rVV10 had the right sign in 3, and was off by 0.45 eV (55%) on average. One reference was measured in supercritical CO₂, and one is our slope through two measured rates. No barrier of a metal precursor, or on a nitride, was checked. As a rough test of energies, one molecule's ligand exchanges in r²SCAN+rVV10 released this share of a whole cycle's measured heat, which includes the film's condensation: 72% for Al₂O₃. RPBE has no dispersion term, so can put a state that dispersion binds, as it does a large adsorbed molecule, far too high. The methods' agreement is therefore also counted without it."], "members": [{"member": "Cl", "note": "It lies at whichever site of one amorphous patch its own search chose, so a difference from another member can be that of their sites.", "r²SCAN+rVV10": -0.89, "HSE06-D3(BJ)": -0.71, "rev-vdW-DF2": -0.7, "RPBE": 0.01, "ωB97M-V": -0.82}, {"member": "NMe₂", "note": "Its own record lists a doubt. Its largest rise ends at a product far above its lowest. It lies at whichever site of one amorphous patch its own search chose, so a difference from another member can be that of their sites.", "r²SCAN+rVV10": -1.02, "HSE06-D3(BJ)": -0.97, "rev-vdW-DF2": -0.92, "RPBE": -0.36}, {"member": "OiPr", "note": "It lies at whichever site of one amorphous patch its own search chose, so a difference from another member can be that of their sites.", "r²SCAN+rVV10": -0.99, "HSE06-D3(BJ)": -0.96, "rev-vdW-DF2": -0.97, "RPBE": -0.58, "ωB97M-V": -0.93}], "agreement": {"margin": 0.03, "all methods but RPBE": {"on_each_member's_sign": {"agree": 3, "disagree": 0}, "on_each_pair's_order": {"agree": 2, "disagree": 0, "too_close_to_tell": 1}}, "all methods": {"on_each_member's_sign": {"agree": 2, "disagree": 0, "too_close_to_tell": 1}, "on_each_pair's_order": {"agree": 2, "disagree": 0, "too_close_to_tell": 1}}, "HSE06-D3(BJ) against r²SCAN+rVV10": {"on_each_member's_sign": {"agree": 3, "disagree": 0}, "on_each_pair's_order": {"agree": 2, "disagree": 0, "too_close_to_tell": 1}, "mean_difference": 0.0867, "mean_absolute_difference_as_percent_of_the_mean_size": 9.0, "mean_absolute_difference_in_changes_between_members_as_percent_of_their_mean_size": 115.4}, "rev-vdW-DF2 against r²SCAN+rVV10": {"on_each_member's_sign": {"agree": 3, "disagree": 0}, "on_each_pair's_order": {"agree": 2, "disagree": 0, "too_close_to_tell": 1}, "mean_difference": 0.103, "mean_absolute_difference_as_percent_of_the_mean_size": 10.7, "mean_absolute_difference_in_changes_between_members_as_percent_of_their_mean_size": 130.8}, "ωB97M-V against r²SCAN+rVV10": {"on_each_member's_sign": {"agree": 2, "disagree": 0}, "on_each_pair's_order": {"agree": 1, "disagree": 0}, "mean_difference": 0.065, "mean_absolute_difference_as_percent_of_the_mean_size": 6.9, "mean_absolute_difference_in_changes_between_members_as_percent_of_their_mean_size": 10.0}, "RPBE against r²SCAN+rVV10": {"on_each_member's_sign": {"agree": 2, "disagree": 0, "too_close_to_tell": 1}, "on_each_pair's_order": {"agree": 2, "disagree": 0, "too_close_to_tell": 1}, "mean_difference": 0.657, "mean_absolute_difference_as_percent_of_the_mean_size": 67.9, "mean_absolute_difference_in_changes_between_members_as_percent_of_their_mean_size": 376.9}}}, {"quantity": "the reaction energy, in eV", "methods_and_checks": ["Plane-wave PAW DFT on slabs in the DFT code, with no zero-point terms. A learned potential proposed the structures, r²SCAN+rVV10 converged them, and any other method is a single point on those. This sort of step missed our check against measurements. Against 4 measured apparent activation energies, of silanes with silica's OH and of water with Al–CH₃, with zero-point terms added, r²SCAN+rVV10 was off by 0.27 eV on average (31% of their mean size), and too low in 2. On the same structures the error was 0.26 eV (30%) in HSE06-D3(BJ), 0.28 eV (33%) in rev-vdW-DF2, 0.48 eV (56%) in RPBE. Of 5 differences over 0.3 eV between those cases, r²SCAN+rVV10 had the right sign in 3, and was off by 0.45 eV (55%) on average. One reference was measured in supercritical CO₂, and one is our slope through two measured rates. No barrier of a metal precursor, or on a nitride, was checked. As a rough test of energies, one molecule's ligand exchanges in r²SCAN+rVV10 released this share of a whole cycle's measured heat, which includes the film's condensation: 72% for Al₂O₃. RPBE has no dispersion term, so can put a state that dispersion binds, as it does a large adsorbed molecule, far too high. The methods' agreement is therefore also counted without it."], "members": [{"member": "Cl", "note": "It lies at whichever site of one amorphous patch its own search chose, so a difference from another member can be that of their sites.", "r²SCAN+rVV10": 0.0, "HSE06-D3(BJ)": 0.08, "rev-vdW-DF2": 0.04, "RPBE": 0.07, "ωB97M-V": -0.03}, {"member": "NMe₂", "note": "Its own record lists a doubt. Its largest rise ends at a product far above its lowest. It lies at whichever site of one amorphous patch its own search chose, so a difference from another member can be that of their sites.", "r²SCAN+rVV10": -0.64, "HSE06-D3(BJ)": -0.56, "rev-vdW-DF2": -0.59, "RPBE": -0.84}, {"member": "OiPr", "note": "In RPBE another of its products lies lower. It lies at whichever site of one amorphous patch its own search chose, so a difference from another member can be that of their sites.", "r²SCAN+rVV10": 0.06, "HSE06-D3(BJ)": 0.06, "rev-vdW-DF2": 0.05, "RPBE": -0.44, "ωB97M-V": 0.08}], "agreement": {"margin": 0.03, "all methods but RPBE": {"on_each_member's_sign": {"agree": 2, "disagree": 0, "too_close_to_tell": 1}, "on_each_pair's_order": {"agree": 2, "disagree": 0, "too_close_to_tell": 1}}, "all methods": {"on_each_member's_sign": {"agree": 1, "disagree": 1, "too_close_to_tell": 1}, "on_each_pair's_order": {"agree": 2, "disagree": 1}}, "HSE06-D3(BJ) against r²SCAN+rVV10": {"on_each_member's_sign": {"agree": 2, "disagree": 0, "too_close_to_tell": 1}, "on_each_pair's_order": {"agree": 2, "disagree": 0, "too_close_to_tell": 1}, "mean_difference": 0.0533, "mean_absolute_difference_as_percent_of_the_mean_size": 22.9, "mean_absolute_difference_in_changes_between_members_as_percent_of_their_mean_size": 11.4}, "rev-vdW-DF2 against r²SCAN+rVV10": {"on_each_member's_sign": {"agree": 2, "disagree": 0, "too_close_to_tell": 1}, "on_each_pair's_order": {"agree": 2, "disagree": 0, "too_close_to_tell": 1}, "mean_difference": 0.0267, "mean_absolute_difference_as_percent_of_the_mean_size": 14.3, "mean_absolute_difference_in_changes_between_members_as_percent_of_their_mean_size": 8.6}, "ωB97M-V against r²SCAN+rVV10": {"on_each_member's_sign": {"agree": 1, "disagree": 0, "too_close_to_tell": 1}, "on_each_pair's_order": {"agree": 1, "disagree": 0}, "mean_difference": -0.005, "mean_absolute_difference_as_percent_of_the_mean_size": null, "mean_absolute_difference_in_changes_between_members_as_percent_of_their_mean_size": 83.3}, "RPBE against r²SCAN+rVV10": {"on_each_member's_sign": {"agree": 1, "disagree": 1, "too_close_to_tell": 1}, "on_each_pair's_order": {"agree": 2, "disagree": 1}, "mean_difference": -0.21, "mean_absolute_difference_as_percent_of_the_mean_size": 110.0, "mean_absolute_difference_in_changes_between_members_as_percent_of_their_mean_size": 81.4}}}]}